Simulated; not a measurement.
{"subject": "A step of wet etching: the Ge–Si bond of Ge(SiH₃)(OH)₂–SiH₃, attacked in water by water, with 1 further water molecule", "context": "The cluster is a free molecule that stands for one site of SiGe, with no lattice to hold it. The etchant is met in rinses and every aqueous bath. Clusters and etchants are crossed systematically, so this needn't be a workable etch, and one step's rate isn't a film's etch rate.", "cluster_smiles": "[OH][Ge:1]([OH])([SiH3])[SiH3:2]", "etchant_smiles": "[OH2:3]", "numbered_atoms": "1 is the centre, 2 leaves it, and 3 or an atom like it attacks. Protons on N, O, S and halogens are free to move, so the names are of the starting forms.", "total_charge": 0, "method": {"search": "A learned potential (OrbMol-v2), with a correction for the solvent that we fitted to DFT, searched at random for the complexes, intermediates and saddles, with protons passing directly or by way of the other molecules. It kept only paths on which the named etchant breaks the named bond, though a water may bind the centre too, and which leave the cluster's other bonds whole. So an attack by another of the molecules, on another bond or on a capping group may be faster. Most of that search ran on a quicker network that we taught to copy the potential, which then refined the lowest. All structures are closed shells, so no path by way of radicals, or of the solid's own electrons and holes, was searched.", "structures_and_vibrations": "B3LYP-D4 in PySCF, in a C-PCM continuum of water with SMD's radii (but at least 2 Å for metals), then converged the lowest candidates, followed each saddle downhill to both its ends by relaxations in short steps, and gave the vibrations, by differences of its forces. Its basis is def2-SVP on H to F, and def2-TZVP on heavier atoms without the main groups' f functions, with diffuse functions on N, chalcogens and halogens. Every structure, vibration and energy here is from DFT or beyond. ", "energies": "Final energies are single points by PySCF, in the def2-TZVPD basis with density fitting, in SMD's continuum of water at 25 °C, with SMD18's radii for Br and I and at least 2 Å for each metal. Elements past Kr have def2's scalar-relativistic core potentials, and there is no other relativity, no spin–orbit coupling and no counterpoise correction. The second continuum is C-PCM, with 1.2 times the van der Waals radii (1.32 Å for H, and at least 2.4 Å for metals) and no surface tensions. The values in a vacuum are on the same structures. There most ions with two or more negative charges don't bind their last electrons, which only the basis holds in. CCSD(T) is a composite estimate of its basis limit in a vacuum, with ωB97M-V's solvation energy added: Hartree–Fock in quadruple zeta, MP2's correlation extrapolated from triple and quadruple zeta (both by PySCF), and Psi4's DLPNO-CCSD(T) less its local MP2 in triple zeta, with its normal cut-offs, but for a tight one on pairs and looser ones on triples. The bases are jun-cc-pV(n+d)Z for H, B to F and Al to Cl, cc-pwCVnZ for the d block, and aug-cc-pwCVnZ less its highest diffuse shell for the heavier p block, with core potentials from Cu on. The d block's outer cores and the heavier p block's d shells are correlated, and other cores are frozen. On 14 small reactions of ours, the local approximation was 0.014 eV (0.6% of their mean size) from canonical CCSD(T) on average, and at most 0.04 eV (3%), and bound every complex a little too weakly.", "charges_and_bond_orders": "Charges, Wiberg's bond orders (both in intrinsic atomic orbitals) and frontier levels are ωB97M-V's in SMD. Atoms are numbered by their lines in that point's own structure, and angles are in degrees.", "free_energies": "A free energy adds to each method's energy the zero-point and thermal terms of a rigid rotor and harmonic oscillator, with Grimme's free-rotor entropy for soft modes, at 1 mol/L. Each state is the lowest arrangement that was found for it, with no symmetry number or entropy of conformers, so values are for one bond. Changes of conformer and of hydrogen bonds, the moves of protons away from an intermediate's centre or within the reactants' and products' complexes, and a metal's uptake of water are all taken to be fast.", "barriers_and_rates": "The barrier is the largest rise in free energy along the path, from the separate reactants, their complex, or any intermediate that is reached before that rise's top. B3LYP-D4, with estimated thermal terms, judges which minima off the path are so reached. But where such a minimum seemed deep enough to raise the barrier, and its way in lay within about 30 kJ/mol of that top, ωB97M-V at 25 °C settles it for all methods. Every method's barrier is along the path that is lowest by ωB97M-V, which needn't be its own lowest. Rates are Eyring's, with no tunnelling or recrossing. The continuum is that of pure water at 25 °C at every temperature, which is a rough stand-in for a hot or concentrated bath, and its own entropy is counted in the energy. Bringing molecules together costs a gas's entropy here, so a barrier from the separate reactants probably grows too fast with temperature, by roughly 15 kJ/mol in 100 K, and these rates give no reliable activation energy."}, "known_errors": "These calculations missed their check against measurements, in every method. On 31 measured rates of molecules in water, ωB97M-V's barriers are 13 kJ/mol (17%) off on average, which is over a hundredfold in rate. It orders 49 of 53 clearly different pairs of molecules' rates rightly, but its differences are about as far off as the measured ones are large. Against 19 etch rates of Si, Ge and their compounds, each taken as one site's barrier, it's 27 kJ/mol (30%) off, and orders only 16 of 21 clear pairs rightly, so it doesn't predict selectivities. Its 22 activation energies are 30 kJ/mol (51%) too low on average. No molecule tested an oxidation, fluoride's attack on Si, or any bond of Si or Ge but Si–O, and nothing tested HfO₂, ZrO₂, a low-k film or any III–V compound but AlN. For bonds of Ge, ωB97M-V rightly makes SiGe slower than Si in TMAH, but with a barrier 40 kJ/mol (46%) too high. That of Ge in H₂O₂ is 57 (83%) too high, which wrongly makes it slower than Si there, though it really etches far faster. In our own tests, three new searches in place of the one, with an earlier and less thorough way of following them up, moved 102 barriers by 4 kJ/mol (6%) on average, 13 of them by over 10, and by at most 26. Converging and vibrating the structures again in a triple-zeta basis on every atom moved 21 smaller cases' barriers by 1.2 kJ/mol (1.4%) on average, and by at most 4. The forces leave out the grid's response. Adding it, on a finer grid, moved 34 structures' free energies by 0.3 kJ/mol on average (0.4% of a typical barrier), and by at most 3.", "separate_reactants": {"about": "The zero of every level is the cluster alone at 1 mol/L, and the etchant together with its waters at 27.7 mol/L, which is pure water's 55.3 shared among such clusters, each in the continuum.", "cluster": {"centre": "Ge2", "centre's_charge": 0.85, "centre's_neighbours": [{"atoms": "Ge2–Si5", "group": "SiH₃, which leaves", "length_ang": 2.409, "bond_order": 0.93, "charge": 0.41}, {"atoms": "Ge2–O1", "group": "OH", "length_ang": 1.83, "bond_order": 0.74, "charge": -0.89, "hydrogen_bonds_accepted": 0, "angle_from_the_leaving_atom": 109}, {"atoms": "Ge2–O3", "group": "OH", "length_ang": 1.83, "bond_order": 0.74, "charge": -0.89, "hydrogen_bonds_accepted": 0, "angle_from_the_leaving_atom": 110}, {"atoms": "Ge2–Si4", "group": "SiH₃", "length_ang": 2.398, "bond_order": 0.96, "charge": 0.44, "angle_from_the_leaving_atom": 123}], "highest_filled_eV": -9.511, "lowest_empty_eV": 0.824}, "etchant_with_its_waters": {"molecules": "2 H₂O", "highest_filled_eV": -11.431}}, "mechanism": "direct: no adduct of the new group was found to lie on the path", "lowest_path_found": [{"point": "the reactants' complex", "molecules": "GeSi₂H₈O₂ + 2 H₂O", "free_energy_at_25_C_kJ_per_mol": {"ωB97M-V": 15.4, "PBE0-D3(BJ)": 11.1, "r²SCAN-D4": 9.6, "LC-ωPBE-D3(BJ)": 17.0, "CCSD(T)": 17.3, "ωB97M-V in C-PCM": 11.8}, "energy_without_thermal_terms_by_ωB97M-V_kJ_per_mol": -33.2, "centre": "Ge2", "centre's_charge": 0.84, "centre's_neighbours": [{"atoms": "Ge2–Si5", "group": "SiH₃, which leaves", "length_ang": 2.404, "bond_order": 0.94, "charge": 0.42}, {"atoms": "Ge2–O1", "group": "OH", "length_ang": 1.846, "bond_order": 0.71, "charge": -0.84, "hydrogen_bonds_accepted": 1, "angle_from_the_leaving_atom": 102}, {"atoms": "Ge2–O3", "group": "OH", "length_ang": 1.814, "bond_order": 0.78, "charge": -0.9, "hydrogen_bonds_accepted": 0, "angle_from_the_leaving_atom": 111}, {"atoms": "Ge2–Si4", "group": "SiH₃", "length_ang": 2.403, "bond_order": 0.95, "charge": 0.43, "angle_from_the_leaving_atom": 122}]}, {"point": "saddle 1", "what": "Between the two ends of its descents, Ge2–O7 forms, Ge2–Si5 breaks and H18 moves from O7 to Si5.", "unstable_mode_per_cm": "118i", "that_mode_mostly_changes": ["Si5–H18", "Ge2–Si5"], "free_energy_at_25_C_kJ_per_mol": {"ωB97M-V": 166.2, "PBE0-D3(BJ)": 161.5, "r²SCAN-D4": 158.7, "LC-ωPBE-D3(BJ)": 178.0, "CCSD(T)": 181.6, "ωB97M-V in C-PCM": 167.6}, "energy_without_thermal_terms_by_ωB97M-V_kJ_per_mol": 129.6, "centre": "Ge2", "centre's_charge": 1.26, "centre's_neighbours": [{"atoms": "Ge2–Si5", "group": "SiH₃, which leaves", "length_ang": 3.353, "bond_order": 0.19, "charge": -0.24}, {"atoms": "Ge2–O1", "group": "OH", "length_ang": 1.791, "bond_order": 0.79, "charge": -0.85, "hydrogen_bonds_accepted": 0, "angle_from_the_leaving_atom": 82}, {"atoms": "Ge2–O3", "group": "OH", "length_ang": 1.8, "bond_order": 0.77, "charge": -0.87, "hydrogen_bonds_accepted": 0, "angle_from_the_leaving_atom": 168}, {"atoms": "Ge2–Si4", "group": "SiH₃", "length_ang": 2.384, "bond_order": 0.92, "charge": 0.46, "angle_from_the_leaving_atom": 77}, {"atoms": "Ge2–O7", "group": "OH₂", "length_ang": 1.934, "bond_order": 0.5, "charge": -0.68, "hydrogen_bonds_accepted": 0, "angle_from_the_leaving_atom": 71}], "other_changing_bonds": [{"atoms": "Si5–H18", "length_ang": 2.404, "bond_order": 0.12}]}, {"point": "the products' complex", "molecules": "GeSiH₆O₃ + SiH₄ + H₂O", "free_energy_at_25_C_kJ_per_mol": {"ωB97M-V": -10.9, "PBE0-D3(BJ)": 1.8, "r²SCAN-D4": -9.7, "LC-ωPBE-D3(BJ)": -4.7, "CCSD(T)": -4.5, "ωB97M-V in C-PCM": -7.0}, "energy_without_thermal_terms_by_ωB97M-V_kJ_per_mol": -44.9, "centre": "Ge2", "centre's_charge": 1.34, "centre's_neighbours": [{"atoms": "Ge2–Si5", "group": "SiH₄, which leaves", "length_ang": 4.324, "bond_order": 0, "charge": 0.58}, {"atoms": "Ge2–O1", "group": "OH", "length_ang": 1.805, "bond_order": 0.74, "charge": -0.89, "hydrogen_bonds_accepted": 0}, {"atoms": "Ge2–O3", "group": "OH", "length_ang": 1.8, "bond_order": 0.75, "charge": -0.88, "hydrogen_bonds_accepted": 0}, {"atoms": "Ge2–Si4", "group": "SiH₃", "length_ang": 2.401, "bond_order": 0.9, "charge": 0.39}, {"atoms": "Ge2–O7", "group": "OH", "length_ang": 1.796, "bond_order": 0.76, "charge": -0.9, "hydrogen_bonds_accepted": 0}]}], "barrier": {"at_25_C_kJ_per_mol": {"ωB97M-V": 166.2, "PBE0-D3(BJ)": 161.5, "r²SCAN-D4": 158.7, "LC-ωPBE-D3(BJ)": 178.0, "CCSD(T)": 181.6, "ωB97M-V in C-PCM": 167.6}, "range_over_the_methods_kJ_per_mol": 22.9, "that_range_as_percent_of_ωB97M-V's_barrier": 14, "by_ωB97M-V_it_runs": "from the separate reactants to saddle 1", "its_parts_by_ωB97M-V_kJ_per_mol": {"energy_in_a_vacuum": 138.3, "the_continuum": -8.7, "zero_point_energy": 0.4, "thermal_enthalpy": -1.4, "minus_T_times_entropy": 37.7}, "the_same_rise_by_the_structures'_B3LYP-D4_kJ_per_mol": 181.0}, "rates": [{"celsius": 25, "barrier_by_ωB97M-V_kJ_per_mol": 166.2, "log10_of_the_rate_per_second_in_pure_water": {"ωB97M-V": -16.3, "PBE0-D3(BJ)": -15.5, "r²SCAN-D4": -15.0, "LC-ωPBE-D3(BJ)": -18.4, "CCSD(T)": -19.0, "ωB97M-V in C-PCM": -16.6}}, {"celsius": 80, "barrier_by_ωB97M-V_kJ_per_mol": 173.6, "log10_of_the_rate_per_second_in_pure_water": {"ωB97M-V": -12.8, "PBE0-D3(BJ)": -12.1, "r²SCAN-D4": -11.7, "LC-ωPBE-D3(BJ)": -14.6, "CCSD(T)": -15.1, "ωB97M-V in C-PCM": -13.0}}, {"celsius": 160, "barrier_by_ωB97M-V_kJ_per_mol": 184.4, "log10_of_the_rate_per_second_in_pure_water": {"ωB97M-V": -9.3, "PBE0-D3(BJ)": -8.7, "r²SCAN-D4": -8.4, "LC-ωPBE-D3(BJ)": -10.7, "CCSD(T)": -11.1, "ωB97M-V in C-PCM": -9.4}}], "net_reaction": {"about": "That bond's reaction with the neutral reagent, between separate molecules in the continuum with no explicit water, each at 1 mol/L but for water, which is pure. Against eight measured equilibria, ωB97M-V's net reactions are 28 kJ/mol (109%) too favourable for the four in which HF replaces a borate's OH, and 6 (47%) off on average for the rest.", "smiles": "O + [OH][Ge]([OH])([SiH3])[SiH3] >> [OH][Ge]([OH])([OH])[SiH3] + [SiH4]", "free_energy_at_25_C_kJ_per_mol": {"ωB97M-V": -41.9, "PBE0-D3(BJ)": -27.2, "r²SCAN-D4": -40.2, "LC-ωPBE-D3(BJ)": -33.3, "CCSD(T)": -37.3, "ωB97M-V in C-PCM": -43.0}, "energy_without_thermal_terms_by_ωB97M-V_kJ_per_mol": -25.1}, "other_saddles_or_held_points": {"about": "These are the structures' own B3LYP-D4 energies, with no thermal terms, above the reactants' complex. None is on the paths above.", "list": [{"between": ["the reactants' complex", "an adduct"], "is_a_saddle": true, "energy_kJ_per_mol": 99.6, "changing_bonds_ang": ["Ge–O 2.23", "O–H 1.15", "O–H 1.35", "O–H 1.11", "O–H 1.29"]}, {"between": ["the reactants' complex", "an intermediate with the bond broken and a new group on the centre"], "is_a_saddle": true, "energy_kJ_per_mol": 184.7, "changing_bonds_ang": ["Ge–Si 3.40", "Ge–O 1.94"]}]}, "starts_in_the_search": 9117, "series": ["Ge–SiH₃, with OH or SiH₃ on the centre, in which what changes is the number of SiH₃ groups on the centre", "Ge(SiH₃)–SiH₃, with H or OH on the centre, in which what changes is the number of OH groups on the centre", "Ge(SiH₃)–SiH₃, with OH or F on the centre, in which what changes is the number of F groups on the centre", "M(OH)₂ with two M′H₃ groups, one of which leaves, in which what changes is the elements M and M′", "Ge(SiH₃)(OH)₂–SiH₃ with each etchant"], "structures_ang": {"the separate cluster": ["O -0.869 -1.745 0.795", "Ge -0.064 -0.153 0.389", "O 0.074 0.758 1.970", "Si 2.197 -0.765 -0.128", "Si -1.464 1.079 -1.136", "H -1.830 -1.659 0.901", "H -0.764 1.171 2.234", "H 2.761 -1.532 1.010", "H 2.994 0.466 -0.354", "H 2.204 -1.599 -1.355", "H -0.835 2.392 -1.423", "H -1.609 0.303 -2.392", "H -2.795 1.282 -0.510"], "the reactants' complex": ["O -1.318 0.935 -0.342", "Ge -0.322 -0.060 0.852", "O 1.305 0.740 0.926", "Si -1.222 0.184 3.067", "Si -0.198 -2.189 -0.258", "O 0.021 1.137 -2.726", "O 2.430 0.494 -1.585", "H -1.558 1.810 0.002", "H 1.780 0.663 0.062", "H -1.271 1.627 3.414", "H -0.347 -0.538 4.024", "H -2.588 -0.392 3.101", "H 0.788 -3.045 0.447", "H -1.534 -2.834 -0.222", "H 0.224 -1.986 -1.666", "H -0.529 1.078 -1.905", "H -0.326 0.447 -3.311", "H 3.062 1.198 -1.795", "H 1.606 0.729 -2.082"], "saddle 1": ["O 1.894 -1.251 1.244", "Ge 0.237 -0.925 0.646", "O -0.760 -1.746 1.900", "Si -0.601 -1.492 -1.513", "Si 1.866 1.202 -1.371", "O -2.587 1.524 1.319", "O -0.118 0.888 1.217", "H 2.569 -0.872 0.655", "H -0.471 -1.552 2.807", "H -1.430 -0.342 -1.931", "H -1.412 -2.732 -1.415", "H 0.570 -1.691 -2.392", "H 2.494 2.581 -1.278", "H 1.462 1.208 -2.830", "H 3.136 0.374 -1.470", "H -3.009 1.144 2.108", "H -3.067 1.136 0.568", "H 0.346 1.394 0.483", "H -1.119 1.152 1.254"], "the products' complex": ["O 1.918 0.088 2.857", "Ge 0.746 -0.217 1.519", "O -0.469 -1.095 2.516", "Si 1.649 -1.415 -0.355", "Si -2.745 -0.038 -1.026", "O 0.718 2.119 -1.435", "O -0.028 1.350 1.106", "H 2.741 0.493 2.540", "H -1.229 -1.385 1.988", "H 2.783 -0.632 -0.897", "H 0.581 -1.569 -1.368", "H 2.109 -2.736 0.134", "H -3.212 1.160 -0.288", "H -3.886 -0.639 -1.762", "H -2.200 -1.032 -0.070", "H 0.308 1.523 -2.082", "H 1.672 2.021 -1.586", "H -1.689 0.349 -1.993", "H 0.233 1.654 0.203"]}, "run_times": ["search by a learned potential (OrbMol-v2) plus a model of solvation, 3 runs (11 to 19 atoms): 35 to 1,403 s each on 16 vCPUs (AMD EPYC).", "convergence of saddles, with the descents to their ends, by B3LYP-D4 in C-PCM water, in PySCF, 5 runs (19 atoms): 116 to 2,314 s each on 8 vCPUs (AMD EPYC, Intel Xeon).", "relaxation of the lowest candidates by B3LYP-D4 in C-PCM water, in PySCF, 2 runs (19 atoms): 239 to 318 s each on 8 vCPUs (AMD EPYC).", "vibrations by B3LYP-D4 in C-PCM water, in PySCF, 4 runs (13 to 19 atoms): 110 to 377 s each on 16 vCPUs (AMD EPYC, Intel Xeon).", "relaxation of the lowest candidates by B3LYP-D4 in C-PCM water, in PySCF, 5 runs (3 to 13 atoms): 15 to 128 s each on 4 vCPUs (AMD EPYC).", "search by a learned potential (OrbMol-v2) plus a model of solvation, 3 runs (3 to 6 atoms): 10 to 25 s each on 4 vCPUs (AMD EPYC).", "vibrations by B3LYP-D4 in C-PCM water, in PySCF, 4 runs (3 to 11 atoms): 7 to 236 s each on 4 vCPUs (AMD EPYC).", "def2-TZVPD single points in PySCF, in four functionals in SMD water, and in ωB97M-V also in C-PCM and a vacuum, 8 runs (3 to 19 atoms): 18 to 420 s each on 4 vCPUs (AMD EPYC, Intel Xeon)."]}